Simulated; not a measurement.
{"material": "amorphous SiO₂/largely crystalline HfO₂ with an oxide layer of 50% Be and 50% Ho, at 10.9×10¹⁴ cations/cm²", "family": "thinner and thicker dipole layers between amorphous silica and largely crystalline hafnia", "design": {"dopant": "Ho", "codopant": "Be", "share": 50, "cations": 12}, "added_cations_1e14_per_cm2": {"Be": 5.44, "Ho": 5.44}, "method": "Learned potentials made this structure. NEP89 quenched the two films, and PET-MAD relaxed them, and then, with every mass set to 25 u, melted the middle of the stack at 5000 K, held it at 3200 K for 4.5 ps, cooled it to 1400 K in 9 ps and then to 100 K, and relaxed it. r²SCAN in our DFT code at 500 eV (PAW, Γ point, dipole correction) then relaxed it for up to 12 steps, towards 0.12 eV/Å. Atoms tagged 0 stayed where the potentials put them, and those tagged 2 moved as one body. The undoped stacks' and crystalline oxides' values were calculated beforehand in our DFT code, with the same PAW files. A threshold shift is the vacuum step of a blank, which is the same stack with a layer of HfO₂, less this stack's. The learned potential is poor for open 4f shells, so it melted Y in place of Ho, and only the DFT relaxation tells the two apart. There Ho is trivalent, with its 4f electrons held in the core, so their levels are left out of the gap. The blank's layer has as many cations as this one. What HSE06 adds to the blank is taken from a blank with eight. No cell was tested for whether bonds still join the silica to the hafnia.", "check_against_measurements": "At this dose the method failed its check. With La, Al and Y, mean shifts from the blank were 0.37 V off, where predicting no shift gives 0.29, though the three came out in the measured order. From the stack with no layer, which wasn't the check's zero, they were 0.20 V off. The measured values were interpolated or scaled from other doses, and the other elements and quantities are unchecked at this one. No measured shift was compared for Be. No measured shift was compared for Ho.", "limits": "There is no silicon channel, gate metal or fixed charge, and the layer was put at the interface by hand. The potentials have no explicit long-range electrostatics. PET-MAD's energies favour large dipoles more than r²SCAN's do, so it probably exaggerates differences between layers. The slab's free faces can set its gap. The melt's height is fixed by an assumed volume for each oxide, which the added thickness mostly repeats.", "note": "This is one small glass. Its step scatters from glass to glass by 0.6 to 1.2 V, depending on the layer, so only the mean of many is a prediction. A state's shares are as our DFT code divides it among the atoms, and another division would give other shares.", "caution": "Some of these results are doubtful; see the notes after them.", "zero_of_the_shifts": "The blank only adds HfO₂ to HfO₂, which should shift nothing, yet its vacuum step lies 0.41 ± 0.05 V from that of the stack with no layer, for an unknown cause. So the zero of these shifts is unsure by about that much, and those from the blank were mostly more negative than the measured ones. This layer's mean shift is negative from the blank and positive from the stack with no layer, so the calculation doesn't show which way it moves a threshold.", "threshold_shift_of_all_cells_V": {"mean": -0.375, "standard_error": 0.075, "cells": 128, "mean_from_the_stack_with_no_layer": 0.035}, "r2SCAN": {"vacuum_step_hafnia_less_silica_eV": -2.996, "slab_gap_eV": 3.102, "highest_filled_state_shares": {"Si": 0.05, "O": 0.92, "Hf": 0.0, "Ho": 0.0, "Be": 0.02}, "lowest_empty_state_shares": {"Si": 0.0, "O": 0.4, "Hf": 0.6, "Ho": 0.0, "Be": 0.0}, "threshold_shift_V": 2.291, "largest_force_left_eV_per_angstrom": 0.079, "dopants": {"Be": {"effective_coordination_number": 3.25, "oxygen_bond_angstrom": 1.584, "share_of_its_oxygens_on_Si": 0.41, "share_of_its_oxygens_on_Hf": 0.53}, "Ho": {"effective_coordination_number": 4.88, "oxygen_bond_angstrom": 2.204, "share_of_its_oxygens_on_Si": 0.43, "share_of_its_oxygens_on_Hf": 0.52}}, "Si_O_Si_bridges": 39, "oxygens_on_one_Si": 18, "O_O_bonds": 0}, "structure_from_the_learned_potentials": {"cell_angstrom": [10.5, 10.5, 29.0], "elements": "Si Si O O Si O Si O O O O O Si O O O Si O O O O Si O O Si O O O O O Si O O O O O O Si O O Si O O O Si O O O O O O Si O Si O O O Si O Si Si O Si Si Si Si Si O Si O Si O O O O Hf O Hf O O Hf O O Hf Hf Hf O Hf Hf O Hf O O O O O O O O Hf Hf O O O Hf Hf O Hf O O O O O Hf O O Hf Hf O O O Hf O O O O O Hf O O O Hf Hf O O O O Hf Hf Hf O O O O Ho O Be Be O Ho Be O O Ho O O O Be Ho O O O O Be O O O O Be Ho Ho", "tags": "111011001010100101001111001110011000111011100111001000000111101000000110222122221111121121111222212122212212221121122211112111211122212211212121111111111111111111111111111", "positions_angstrom": [[9.035, 10.303, 15.334], [0.244, 4.874, 11.585], [9.562, 7.644, 9.81], [8.092, 8.083, 7.616], [9.006, 4.236, 8.927], [6.246, 7.362, 16.622], [3.524, 4.917, 7.641], [3.116, 3.634, 6.697], [3.144, 7.454, 12.23], [4.098, 6.416, 5.15], [3.803, 2.711, 11.309], [0.769, 2.7, 5.72], [0.569, 9.598, 12.992], [2.774, 8.664, 6.12], [2.64, 6.227, 7.282], [7.442, 1.108, 9.635], [5.498, 5.743, 5.782], [10.248, 4.566, 10.03], [1.29, 6.825, 5.194], [4.812, 10.078, 5.714], [4.223, 9.117, 10.57], [1.824, 6.88, 12.935], [9.756, 4.722, 12.879], [2.565, 0.452, 10.398], [6.309, 0.128, 5.908], [5.06, 5.32, 7.288], [6.963, 4.786, 12.723], [1.99, 5.71, 14.032], [3.438, 4.356, 9.175], [6.863, 2.955, 7.351], [2.055, 2.389, 6.677], [5.215, 2.289, 9.14], [0.139, 9.204, 11.562], [10.346, 6.828, 7.535], [1.585, 2.335, 8.235], [8.13, 5.674, 8.629], [1.271, 2.367, 18.037], [8.262, 2.043, 10.68], [9.786, 1.677, 10.828], [6.619, 6.899, 5.726], [7.129, 3.269, 13.301], [7.993, 3.453, 9.881], [5.716, 7.032, 11.674], [3.594, 10.123, 8.149], [2.75, 7.057, 5.889], [5.557, 4.58, 10.574], [1.211, 8.2, 13.762], [7.524, 2.211, 12.134], [6.418, 1.572, 5.148], [9.166, 7.465, 5.294], [1.7, 8.604, 9.486], [3.431, 10.082, 6.542], [10.021, 4.987, 5.783], [7.791, 7.989, 6.008], [2.642, 0.963, 6.178], [6.151, 4.342, 5.174], [6.517, 0.387, 7.493], [4.547, 8.138, 11.861], [2.074, 9.974, 15.61], [2.918, 9.599, 9.551], [4.528, 3.466, 10.029], [9.66, 3.036, 7.704], [5.66, 5.41, 11.961], [9.029, 7.041, 8.455], [10.364, 6.546, 5.924], [6.956, 3.012, 5.718], [6.589, 1.735, 8.378], [8.534, 3.008, 5.321], [9.867, 3.431, 6.129], [10.148, 10.334, 16.573], [9.395, 4.614, 14.455], [7.341, 9.453, 5.455], [5.952, 7.386, 23.845], [8.344, 9.135, 21.838], [3.144, 0.385, 23.793], [4.816, 2.273, 15.655], [5.623, 2.136, 22.034], [9.761, 0.382, 22.323], [5.951, 0.386, 23.846], [3.095, 9.136, 21.836], [0.47, 7.262, 18.244], [1.781, 3.98, 20.013], [9.07, 3.812, 20.155], [2.777, 2.314, 19.682], [0.051, 3.906, 17.503], [7.096, 9.135, 23.423], [9.478, 5.676, 17.958], [5.655, 3.74, 18.537], [4.51, 7.386, 22.319], [4.251, 5.74, 18.096], [0.087, 0.76, 18.418], [6.806, 5.375, 18.552], [1.855, 0.122, 13.057], [5.623, 5.635, 22.033], [3.094, 2.136, 21.836], [0.702, 0.382, 23.849], [3.094, 5.639, 21.836], [9.336, 0.265, 19.928], [8.392, 3.886, 23.797], [8.373, 5.692, 19.745], [1.847, 5.632, 23.424], [5.951, 3.886, 23.847], [0.372, 9.134, 22.036], [3.563, 7.77, 15.29], [7.097, 5.635, 23.424], [1.847, 2.133, 23.423], [1.11, 7.764, 16.38], [7.096, 2.134, 23.424], [0.702, 3.883, 23.851], [3.142, 3.885, 23.792], [5.076, 0.332, 16.214], [6.769, 2.405, 19.488], [8.344, 2.136, 21.839], [5.549, 7.415, 18.666], [4.311, 7.284, 20.25], [3.144, 7.386, 23.795], [9.76, 7.383, 22.324], [4.511, 3.886, 22.319], [1.653, 0.615, 19.848], [3.44, 1.533, 14.204], [6.474, 2.806, 16.826], [2.917, 5.595, 19.701], [0.372, 5.633, 22.037], [7.09, 7.32, 20.045], [8.02, 0.991, 15.59], [4.134, 2.36, 18.045], [0.371, 2.134, 22.038], [8.191, 7.278, 16.375], [4.366, 3.93, 20.163], [6.77, 9.334, 18.624], [0.704, 7.383, 23.848], [1.848, 9.132, 23.422], [9.76, 3.883, 22.324], [4.165, 8.985, 18.28], [8.393, 7.386, 23.798], [8.393, 0.384, 23.796], [0.04, 4.118, 15.543], [2.783, 9.302, 19.701], [4.511, 0.387, 22.32], [8.339, 8.928, 19.709], [5.622, 9.136, 22.033], [4.184, 0.415, 20.167], [8.344, 5.637, 21.838], [3.631, 3.886, 15.586], [3.012, 3.75, 13.356], [8.244, 3.449, 14.505], [1.027, 9.427, 16.636], [2.14, 8.428, 15.205], [9.114, 8.228, 17.898], [3.916, 0.608, 12.064], [8.043, 2.616, 20.323], [9.681, 7.31, 20.158], [0.864, 6.372, 11.723], [5.32, 8.953, 15.24], [1.546, 5.475, 17.866], [1.856, 7.379, 19.701], [9.206, 2.383, 17.554], [2.37, 0.45, 14.49], [2.941, 5.869, 16.113], [8.089, 8.932, 15.318], [1.384, 3.76, 11.834], [1.129, 9.387, 18.276], [4.959, 9.251, 13.013], [0.313, 8.408, 10.247], [9.927, 10.22, 13.982], [4.415, 5.158, 12.904], [8.81, 6.0, 15.045], [5.784, 2.67, 13.966], [7.957, 2.202, 16.524], [1.243, 2.189, 10.22], [5.463, 0.489, 18.393]]}, "structure_after_r2SCAN": {"cell_angstrom": [10.5, 10.5, 29.0], "elements": "Si Si O O Si O Si O O O O O Si O O O Si O O O O Si O O Si O O O O O Si O O O O O O Si O O Si O O O Si O O O O O O Si O Si O O O Si O Si Si O Si Si Si Si Si O Si O Si O O O O Hf O Hf O O Hf O O Hf Hf Hf O Hf Hf O Hf O O O O O O O O Hf Hf O O O Hf Hf O Hf O O O O O Hf O O Hf Hf O O O Hf O O O O O Hf O O O Hf Hf O O O O Hf Hf Hf O O O O Ho O Be Be O Ho Be O O Ho O O O Be Ho O O O O Be O O O O Be Ho Ho", "tags": "111011001010100101001111001110011000111011100111001000000111101000000110222122221111121121111222212122212212221121122211112111211122212211212121111111111111111111111111111", "positions_angstrom": [[8.996, 10.373, 15.108], [0.314, 4.969, 11.423], [9.566, 7.625, 9.813], [8.092, 8.083, 7.616], [9.03, 4.249, 8.883], [6.229, 7.417, 16.379], [3.524, 4.917, 7.641], [3.116, 3.634, 6.697], [3.23, 7.524, 12.08], [4.098, 6.416, 5.15], [3.857, 2.764, 11.293], [0.769, 2.7, 5.72], [0.58, 9.707, 12.81], [2.774, 8.664, 6.12], [2.64, 6.227, 7.282], [7.499, 1.142, 9.605], [5.498, 5.743, 5.782], [10.326, 4.614, 9.896], [1.29, 6.825, 5.194], [4.812, 10.078, 5.714], [4.278, 9.201, 10.486], [1.887, 6.992, 12.761], [9.788, 4.771, 12.684], [2.569, 0.482, 10.356], [6.309, 0.128, 5.908], [5.06, 5.32, 7.288], [7.038, 4.842, 12.606], [2.048, 5.823, 13.857], [3.436, 4.358, 9.174], [6.863, 2.955, 7.351], [2.055, 2.389, 6.677], [5.228, 2.281, 9.153], [0.128, 9.313, 11.395], [10.346, 6.828, 7.535], [1.585, 2.335, 8.235], [8.13, 5.674, 8.629], [1.325, 2.399, 17.727], [8.32, 2.066, 10.654], [9.843, 1.718, 10.844], [6.619, 6.899, 5.726], [7.152, 3.324, 13.194], [8.067, 3.495, 9.908], [5.808, 7.104, 11.562], [3.594, 10.123, 8.149], [2.75, 7.057, 5.889], [5.6, 4.63, 10.486], [1.278, 8.325, 13.564], [7.544, 2.213, 12.093], [6.418, 1.572, 5.148], [9.166, 7.465, 5.294], [1.734, 8.59, 9.465], [3.431, 10.082, 6.542], [10.021, 4.987, 5.783], [7.791, 7.989, 6.008], [2.642, 0.963, 6.178], [6.151, 4.342, 5.174], [6.517, 0.387, 7.493], [4.64, 8.213, 11.743], [2.054, 10.102, 15.44], [2.919, 9.618, 9.525], [4.562, 3.498, 9.995], [9.66, 3.036, 7.704], [5.736, 5.482, 11.854], [9.029, 7.041, 8.455], [10.364, 6.546, 5.924], [6.956, 3.012, 5.718], [6.589, 1.735, 8.378], [8.534, 3.008, 5.321], [9.867, 3.431, 6.129], [10.094, 10.378, 16.361], [9.447, 4.669, 14.251], [7.341, 9.453, 5.455], [5.893, 7.457, 23.558], [8.285, 9.206, 21.551], [3.085, 0.456, 23.506], [4.769, 2.354, 15.491], [5.564, 2.207, 21.747], [9.702, 0.453, 22.036], [5.892, 0.457, 23.559], [3.036, 9.208, 21.549], [0.483, 7.335, 17.967], [1.746, 4.051, 19.678], [9.043, 3.87, 19.891], [2.766, 2.382, 19.378], [0.138, 3.977, 17.24], [7.036, 9.206, 23.136], [9.541, 5.715, 17.718], [5.667, 3.82, 18.252], [4.451, 7.457, 22.032], [4.284, 5.828, 17.837], [0.062, 0.859, 18.146], [6.84, 5.427, 18.276], [1.84, 0.256, 12.901], [5.564, 5.706, 21.746], [3.035, 2.208, 21.549], [0.643, 0.453, 23.562], [3.035, 5.71, 21.55], [9.3, 0.351, 19.654], [8.333, 3.958, 23.51], [8.389, 5.758, 19.453], [1.788, 5.704, 23.137], [5.892, 3.958, 23.56], [0.313, 9.205, 21.749], [3.608, 7.927, 15.102], [7.038, 5.706, 23.137], [1.788, 2.204, 23.137], [1.135, 7.868, 16.136], [7.037, 2.206, 23.137], [0.643, 3.955, 23.565], [3.084, 3.956, 23.505], [5.088, 0.408, 16.019], [6.74, 2.462, 19.221], [8.285, 2.208, 21.552], [5.54, 7.505, 18.405], [4.298, 7.34, 19.979], [3.085, 7.457, 23.508], [9.7, 7.454, 22.037], [4.452, 3.958, 22.032], [1.612, 0.707, 19.593], [3.42, 1.647, 14.052], [6.492, 2.926, 16.576], [2.914, 5.671, 19.402], [0.313, 5.705, 21.75], [7.091, 7.394, 19.748], [7.988, 1.063, 15.361], [4.151, 2.424, 17.762], [0.312, 2.205, 21.752], [8.167, 7.332, 16.11], [4.333, 3.999, 19.877], [6.772, 9.421, 18.34], [0.644, 7.454, 23.562], [1.789, 9.203, 23.136], [9.701, 3.954, 22.038], [4.164, 9.078, 18.046], [8.334, 7.457, 23.511], [8.334, 0.455, 23.509], [0.129, 4.185, 15.296], [2.746, 9.393, 19.422], [4.452, 0.458, 22.034], [8.333, 8.999, 19.414], [5.563, 9.207, 21.746], [4.142, 0.51, 19.892], [8.285, 5.709, 21.552], [3.624, 3.998, 15.427], [3.069, 3.857, 13.204], [8.29, 3.502, 14.398], [0.99, 9.509, 16.403], [2.187, 8.567, 15.004], [9.095, 8.251, 17.626], [3.927, 0.661, 11.966], [8.025, 2.664, 20.03], [9.672, 7.392, 19.89], [0.91, 6.478, 11.573], [5.387, 9.059, 15.044], [1.604, 5.585, 17.585], [1.853, 7.46, 19.432], [9.244, 2.493, 17.263], [2.334, 0.585, 14.328], [3.003, 6.003, 15.871], [8.056, 8.998, 15.09], [1.469, 3.881, 11.708], [1.093, 9.469, 18.04], [5.026, 9.338, 12.889], [0.328, 8.41, 10.166], [9.916, 10.297, 13.788], [4.507, 5.258, 12.827], [8.859, 6.054, 14.833], [5.779, 2.79, 13.842], [7.982, 2.358, 16.187], [1.28, 2.223, 10.208], [5.466, 0.565, 18.153]]}, "notes_on_the_results": {"known_limit": "Where our DFT code holds a lanthanide's 4f shell in the core, it uses pslibrary's PAW files with an added f projector. That projector was set by agreement with VASP, so a repeat in VASP isn't wholly independent. "}, "run_times": ["melt and quench of 2 cells with the learned potential PET-MAD, 64 runs (171 atoms): 2,297 to 5,352 s each on 4 vCPUs (AMD EPYC, Intel Xeon).", "r²SCAN relaxation in our DFT code, 128 runs (171 atoms): 134 to 730 s each on 16 vCPUs (AMD EPYC, Intel Xeon).", "HSE06 single point in our DFT code, 4 runs (171 atoms): 404 to 484 s each on 16 vCPUs (AMD EPYC)."]}